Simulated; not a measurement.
{"property": "core-level binding energies and their shifts (XPS)", "surface": "β-Si₃N₄(0001) with 6.0 NH₂ and 6.0 NH per nm²", "species": "What this step leaves on the surface.", "step": "Neutral ligand's displacement, on β-Si₃N₄(0001) with 6.0 NH₂ and 6.0 NH per nm²: a surface N displaces CO from Ni(CO)₄", "equation": "Ni(CO)₄ → Ni(CO)₃* + CO", "notation": "A star marks what is bound to the surface. CO is carbonyl.", "molecules": ["Ni(CO)₄, tetracarbonylnickel", "CO, carbon monoxide"], "structure_from": "r²SCAN+rVV10 in our DFT code relaxed it, after a search with a learned potential. In that functional the step's energy is +0.26 eV, where a negative one is downhill. That doesn't show that the step occurs, and the product may have lower forms.", "series": ["Core levels after a step on several surfaces: a surface X displaces CO from Ni(CO)₄, changing the surface"], "slab": "The slab was cut from the bulk crystal, with five atomic planes. Its lowest layers are held at the bulk's places, and their cut bonds are capped with H. Its top was annealed with the learned potential PET-MAD-S 1.6, and r²SCAN+rVV10 then chose among several forms. Here its cell has 45 Si, 69 N, 45 H, Ni, 3 C and 3 O in all, on 1.50 nm², which makes 0.67 of the added species per nm². The crystal's own narrow channels run straight through the slab, to its held back.", "definition": "A binding energy is the energy that takes one electron out of that atom's core shell, with the other electrons relaxed and the nuclei held, as in the main line of an X-ray photoelectron spectrum (XPS). It counts from the clean face's vacuum level, with the substrate's own lines held where they are on the clean face, as spectra are aligned in practice. A measured spectrum counts from the sample's Fermi level, and so lies several eV lower, so it's the distances between the lines here, the substrate's included, that compare with one. A shift is this line less the other, so that a positive one is a higher binding energy. Its initial-state part is the change in the depth of the shell's Kohn–Sham level without a hole, and its final-state part is the rest, which is negative where the hole is better screened. Satellites, multiplets and vibrations are left out.", "method": "Plane-wave PAW DFT in VASP 6.6.1, in r²SCAN, HSE06 and PBEsol, all on that one structure, with a cutoff of 450 eV, real-space projectors, Gaussian smearing of 0.05 eV, the Γ point, and the Coulomb kernel cut off across the vacuum. The PAW files are Si_GW, N_GW, H, Ni, C and O. Each energy is the difference of two self-consistent total energies, with and without the hole (ΔSCF). The hole is spherical and has no spin, and the rest of the core is frozen. The runs have no spin. The electron leaves the slab. Our own classical correction turns the thin slab, with a hole in every cell, into a thick solid with one hole. It treats the hole as a charge in a layered dielectric (after Komsa and Pasquarello, Phys. Rev. Lett. 110, 095505, 2013), whose permittivity is the slab's own answer to a field in r²SCAN. With a hole the bands' fillings are held, with few or no empty bands, so VASP's warnings of too few bands and of their order are expected. The energy is minimised until a step gains under 3 meV, or for at most 16 steps (twice, if those still gain over 30), in PBEsol from the ground state's orbitals, and then in each other functional from the last one's. That aims at the state which grows out of the ground state, though where the hole pulls an empty level down, electrons can drift into it. Charges are Bader's, from critic2, and count the hole's own. They're only a rough guide to a shift, since a hole makes its atom's basin swell, and the border between two atoms of one element moves easily. So a species' gain of Bader electrons overstates what the hole draws from the slab, most of all where its atom is bonded to the surface. A bond here is a distance within about 0.4 Å of the sum of two covalent radii.", "scale": "The calculation gives only differences, so each functional is made to match one measured line of each element, which no shift depends on: Ni 2p3/2 at 852.8 eV from the Fermi level in NiAl (as given by Hsu et al., 1988), with HSE06 made to match r²SCAN on Ni(CO)4 gas instead; O 1s at 539.9 eV in H2O gas (as given by Ozaki et al., 2016); C 1s at 290.84 eV in CH4 gas (as given by Wang and Chong, 2025); N 1s at 405.52 eV in NH3 gas (as given by Jana and Herbert, 2023); Si 2p3/2 at 107.1 eV in SiH4 gas (our estimate from the 107.3 eV that Ozaki et al., 2016 give for Si 2p, which we take for the doublet's centre). ", "known_errors": "Our lab check was on OH, water and small molecules on oxides, half of them on TiO₂. r²SCAN missed 14 measured shifts between two lines of one element in one sample by 0.30 eV on average, or 11% of their mean size (HSE06 by 0.31 eV and PBEsol by 0.29 eV), and by 1.1 at most, and had the right sign in 14 of the 14 of 0.2 eV or more. It missed 4 distances between lines of unlike elements by 0.34 eV on average, or 0.16% (HSE06 by 0.26 eV and PBEsol by 0.53 eV), and by 0.5 at most. That met our own marks. It had no case like this one, with such a species on this sort of substrate, so these values' errors may be larger. A transition metal's own line in a compound is less sure: r²SCAN missed 6 measured shifts of Ti, Cr, Fe and Co between gases by 0.45 eV on average, or 18% (HSE06 by 0.30 eV). The scale of Ni is set in a metallic crystal, and carries over to other materials less well. On such scales r²SCAN's binding energies of gases were off from measurements by -0.1 to +0.1 eV for Sn, -1.2 to -0.3 eV for Ti, -1.1 to -0.3 eV for Cr, +0.3 to +0.4 eV for Fe and +0.2 to +0.9 eV for Co (at most 0.3%), and no other element was tested. A distance between such a line and another element's has that error too, and shifts between like compounds should be surer. On the molecules by which we chose the PAW files, r²SCAN's shifts differed on average from those of all-electron PySCF, whose whole core relaxes, by 0.08 eV for Ni (8%; 3 molecules; 0.23 eV in the final-state part alone), 0.03 eV for O (2%; 8 molecules; 0.05 eV in the final-state part alone), 0.05 eV for C (1%; 10 molecules; 0.03 eV in the final-state part alone), 0.04 eV for N (1%; 8 molecules; 0.02 eV in the final-state part alone) and 0.18 eV for Si (7%; 6 molecules; 0.11 eV in the final-state part alone). In tests on a few insulators and semiconductors, a line moved by 0.03 eV on average and 0.16 at most with the holes twice as far apart, at the same coverage (21 holes, in PBEsol); by 0.03 eV on average and 0.10 at most with a thicker slab (9 holes, in PBEsol); by 0.01 eV on average and 0.08 at most with a finer k-mesh (15 holes, in PBEsol); by 0.03 eV on average and 0.13 at most with a cutoff of 600 eV and exact projectors (9 holes, in r²SCAN). Between our thin slabs of one compound, the distance of the substrate's own lines from each other varies by up to about 0.4 eV (0.7 in SrTiO₃). No shift of a surface species from a free molecule was checked against measurements, and such a one also has the error of the face's vacuum level. The lines are for this coverage, and include the field of the species in the other cells. In three PBEsol tests outside metals, a quarter of the coverage moved a line by 0.14 to 0.37 eV, or 14 to 27% of the species' change to the vacuum level. A line also depends on its structure: bonds 0.02 Å shorter moved one molecule's Hf 4f by 0.22 eV.", "substrate": {"about": "Its own lines are of a hole on one atom near the clean slab's middle, which is only 4 Å under its outermost atoms, moved by their initial-state shifts to the mean of that element's atoms there.", "binding_energy_eV": {"Si 2p3/2": {"r²SCAN": 104.67, "HSE06": 104.68, "PBEsol": 104.55}, "N 1s": {"r²SCAN": 400.42, "HSE06": 400.44, "PBEsol": 400.55}}, "standard_deviation_of_those_atoms'_levels_in_r²SCAN_eV": {"Si": 0.05, "N": 0.1}, "electronic_permittivity_in_the_slab's_middle_in_r²SCAN": 4.0, "change_of_the_vacuum_level_from_the_clean_face's_in_r²SCAN_eV": 0.97}, "lines": [{"line": "Ni 2p3/2", "atom": "Ni1", "which_is": "Ni in C3NiO3, bonded to 3 C, and to N of the surface", "atoms_like_it_with_itself": 1, "bond_lengths_ang": {"C": [1.76, 1.77, 1.77], "surface N": [2.08]}, "height_over_the_clean_face's_outermost_heavy_atom_ang": 1.9, "binding_energy_eV": {"r²SCAN": 858.73, "HSE06": 858.78, "PBEsol": 858.68}, "shifts": [{"from": "free Ni(CO)4's Ni bonded to 4 C", "eV": {"r²SCAN": -3.09, "HSE06": -3.04, "PBEsol": -3.09}, "initial-state_part_in_r²SCAN_eV": -2.24, "final-state_part_in_r²SCAN_eV": -0.85}], "in_r²SCAN": {"bader_charge_without_and_with_the_hole_e": [0.55, 0.64], "species'_gain_of_bader_electrons_with_the_hole": 0.13, "correction_for_the_hole's_images_already_included_eV": 2.45}}, {"line": "O 1s", "atom": "O2", "which_is": "O in C3NiO3, bonded to C", "atoms_like_it_with_itself": 3, "bond_lengths_ang": {"C": [1.15]}, "height_over_the_clean_face's_outermost_heavy_atom_ang": 3.0, "doubt": "Its energy was slow to settle, probably as electrons drifted into a level that the hole pulls down. So every functional's value may include some or all of that transfer, and a measured line may be split, or lie higher. ", "binding_energy_eV": {"r²SCAN": 537.52, "HSE06": 537.61, "PBEsol": 537.54}, "shifts": [{"from": "free Ni(CO)4's O bonded to C", "eV": {"r²SCAN": -2.76, "HSE06": -2.69, "PBEsol": -2.77}, "initial-state_part_in_r²SCAN_eV": -1.64, "final-state_part_in_r²SCAN_eV": -1.12}], "in_r²SCAN": {"bader_charge_without_and_with_the_hole_e": [-1.18, -0.7], "species'_gain_of_bader_electrons_with_the_hole": 0.19, "range_of_the_like_atoms'_initial-state_shifts_from_this_one_eV": [-0.17, 0.0], "correction_for_the_hole's_images_already_included_eV": 2.45}}, {"line": "C 1s", "atom": "C3", "which_is": "C in C3NiO3, bonded to O and Ni", "atoms_like_it_with_itself": 3, "bond_lengths_ang": {"O": [1.15], "Ni": [1.77]}, "height_over_the_clean_face's_outermost_heavy_atom_ang": 2.7, "rerun": "So r²SCAN and HSE06 were run again from r²SCAN's own ground state, which stops sooner, with less of that transfer, and those are the values here. Where a transfer is real, the first value may be the better one. PBEsol's correction for the images takes the new dipole too. At first r²SCAN gave 291.08 eV.", "doubt": "Its energy was slow to settle, probably as electrons drifted into a level that the hole pulls down. So every functional's value may include some or all of that transfer, and a measured line may be split, or lie higher. ", "binding_energy_eV": {"r²SCAN": 291.18, "HSE06": 291.62, "PBEsol": 291.16}, "shifts": [{"from": "free Ni(CO)4's C bonded to O and Ni", "eV": {"r²SCAN": -2.84, "HSE06": -2.75, "PBEsol": -2.86}, "initial-state_part_in_r²SCAN_eV": -1.68, "final-state_part_in_r²SCAN_eV": -1.16}], "in_r²SCAN": {"bader_charge_without_and_with_the_hole_e": [0.95, 0.45], "species'_gain_of_bader_electrons_with_the_hole": 0.2, "range_of_the_like_atoms'_initial-state_shifts_from_this_one_eV": [-0.12, 0.02], "correction_for_the_hole's_images_already_included_eV": 2.43}}, {"line": "N 1s", "atom": "N4", "which_is": "surface N bonded to 2 H and Si, and to Ni of the species", "atoms_like_it_with_itself": 1, "bond_lengths_ang": {"H": [1.02, 1.02], "Si": [1.77], "species Ni": [2.08]}, "hydrogen_bonds": ["donated to N, 2.04 Å from the H"], "height_over_the_clean_face's_outermost_heavy_atom_ang": 0.0, "binding_energy_eV": {"r²SCAN": 402.45, "HSE06": 402.42, "PBEsol": 402.47}, "shifts": [{"from": "the substrate's own line", "eV": {"r²SCAN": 2.03, "HSE06": 1.99, "PBEsol": 1.92}, "initial-state_part_in_r²SCAN_eV": 1.5, "final-state_part_in_r²SCAN_eV": 0.53}], "in_r²SCAN": {"bader_charge_without_and_with_the_hole_e": [-1.57, -1.44], "correction_for_the_hole's_images_already_included_eV": 2.14}}], "agreement_of_the_functionals": {"shifts_whose_sign_they_agree_on": 4, "shifts_whose_sign_they_disagree_on": 0, "their_mean_span": "0.09 eV, or 3% of the shifts' mean size"}, "clean_face's_top_atoms'_binding_energies_in_r²SCAN_eV": ["N bonded to 2 H and Si, 0.0 Å deep: 402.16", "N bonded to H and 2 Si, 1.5 Å deep: 400.95", "N bonded to 3 Si, 1.2 Å deep: 400.59", "N bonded to 3 Si, 2.9 Å deep: 400.64"], "structure": {"about": "In Å, with z along the outward normal. The atoms with lines are numbered, and the rest of the species and the slab's nearest atoms follow.", "cell_ang": [[13.158, 0.0, 0.0], [-6.579, 11.395, 0.0], [0.0, 0.0, 22.0]], "atoms": ["Ni1 0.00 0.00 0.00", "O2 1.99 1.85 1.06", "C3 0.01 -1.60 0.77", "N4 0.60 -0.50 -1.93", "C -1.59 0.75 0.17", "O -2.59 1.23 0.47", "O -0.01 -2.62 1.30", "C 1.23 1.11 0.60", "H 0.29 -1.46 -2.11", "H 1.61 -0.59 -1.84", "Si 0.20 0.42 -3.38", "H 2.55 2.85 -1.08", "H -2.62 -0.49 -1.78", "H -0.72 2.90 -1.12", "N -1.49 0.60 -3.43", "N 0.87 1.99 -3.21", "H 1.63 -2.99 -2.79", "N 0.85 -2.90 -3.44", "N 0.62 -0.43 -4.83", "H -1.84 1.26 -2.75", "H 3.46 0.15 -2.60", "H -4.07 -0.93 -1.10", "H -0.70 -4.52 -1.09", "N -3.59 -0.69 -1.96", "N 3.25 0.65 -3.45", "N -1.17 3.26 -1.95", "Si 1.34 -2.01 -4.83", "N 3.02 3.09 -1.94"]}, "run_times": ["the ground state of a slab in VASP, in PBEsol and then r²SCAN and then HSE06, with its answer to a field (166 atoms): 1,495 s on 16 vCPUs (Intel Xeon).", "a core hole of a slab in VASP, in PBEsol and then r²SCAN and then HSE06, 4 runs (166 atoms): 825 to 1,241 s each on 16 vCPUs (AMD EPYC, Intel Xeon).", "a core hole of a slab in VASP, in r²SCAN and then HSE06 (166 atoms): 1,702 s on 16 vCPUs (AMD EPYC)."]}